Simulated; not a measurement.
{"formula": "K2BiInS4", "space_group": "P2/m", "property": "Bader charges", "method": {"name": "r²SCAN+rVV10, with Bader's analysis of the density", "program": "our DFT code", "known_error": "In our tests on over 100 crystals, our DFT code's and VASP's mean charges of an element differed by 0.01 e in the median, and by about 0.3 e at most, in perchlorates, where our DFT code's match a calculation with all the electrons."}, "notes": ["A Bader charge is not an oxidation state: in a salt it's usually smaller, and in an alloy it also counts how the atoms share the space.", "Our own script averages the atoms' charges, and gives any maximum of the density on a bond between two like atoms of a non-metal or metalloid to those atoms.", "The values leave out spin–orbit coupling."], "caution": "The crystal's structure or ground state is in some doubt; see the notes after the results.", "structure": {"cell": {"a": 6.962, "b": 3.989, "c": 7.642, "beta": 107.45}, "sites": [["K", "1a", 0, 0, 0], ["K", "1e", 0.5, 0.5, 0], ["Bi", "1f", 0, 0.5, 0.5], ["In", "1g", 0.5, 0, 0.5], ["S", "2m", 0.2518, 0, 0.7089], ["S", "2n", 0.2805, 0.5, 0.2994]], "relaxed_in": "r²SCAN+rVV10", "starting_structure": "a calculated one from the Alexandria database"}, "values": {"mean_charges_e": {"K": 0.8, "Bi": 1.38, "In": 1.45, "S": -1.11}, "mean_basin_volumes_Å3": {"K": 20.8, "Bi": 21.7, "In": 15.9, "S": 30.8}}, "ground_state": {"method": "r²SCAN+rVV10", "program": "our DFT code", "energy_above_hull_meV_per_atom": 22, "magnetic_order": "none"}, "notes_on_the_results": {"notes": ["The remaining notes are on the crystal's structure and ground state.", "Spin–orbit coupling narrows the gap in r²SCAN+rVV10 little, if at all. In our tests on such compounds of Pb, Bi or Po, that gap was typically 20 to 30% narrower than HSE06's, which may itself be too wide."]}, "run_times": {"this_property": ["Our DFT code, r²SCAN+rVV10 single point with Bader charges (8 atoms, 200 k-points): 30 s on 4 vCPUs (Intel Xeon)."]}}